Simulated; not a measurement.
{"formula": "Ba3SnTe4", "space_group": "P4/mmm", "property": "band gap", "method": {"name": "HSE06, without phonons or spin–orbit coupling, but for the values that name the coupling", "program": "dft", "known_error": "In our tests on 150 semiconductors to which it gave 1 to 4 eV, HSE06 missed the measured gap by 0.3 eV on average, and was up to about 1 eV too narrow in ionic ones."}, "notes": ["The change that spin–orbit coupling makes to the gap is from HSE06 made self-consistent with it.", "In our tests on 16 gaps under 4 eV, HSE06 with the coupling was 0.2 eV narrower than measured on average, and it can be 1 eV narrower in an ionic crystal."], "structure": {"cell": {"a": 4.863, "c": 13.746}, "sites": [["Ba", "1a", 0, 0, 0], ["Ba", "2h", 0.5, 0.5, 0.2551], ["Sn", "1b", 0, 0, 0.5], ["Te", "1c", 0.5, 0.5, 0], ["Te", "1d", 0.5, 0.5, 0.5], ["Te", "2g", 0, 0, 0.2601]], "relaxed_in": "r²SCAN+rVV10", "starting_structure": "a calculated one from the Alexandria database"}, "values": {"band_gap_eV": 1.38, "gap_type": "indirect, but nearly direct", "valence_top_at": "R", "conduction_bottom_at": "X", "least_direct_gap_eV": 1.39, "least_direct_gap_at": "X", "band_gap_with_spin_orbit_eV": 1.23, "gap_type_with_spin_orbit": "direct, or nearly so", "least_direct_gap_with_spin_orbit_eV": 1.23}, "ground_state": {"method": "r²SCAN+rVV10", "program": "dft", "energy_above_hull_meV_per_atom": 59, "band_gap_eV": 1.15, "band_gap_with_spin_orbit_eV": 1.02, "magnetic_order": "none"}, "notes_on_the_results": {"notes": ["At their nearest, the two edges' k-points lie 0.23 Å⁻¹ apart."]}, "run_times": {"this_property": ["HSE06 single point with band energies, 2 runs (8 atoms): 16 s (16 k-points, bands at 1 k-point) and 25 s (50 k-points, bands at 3 k-points) on 16 vCPUs (AMD EPYC).", "HSE06+SOC single point with band energies (8 atoms, 16 k-points, bands at 1 k-point): 90 s on 16 vCPUs (AMD EPYC).", "Together these used 35 vCPU-minutes."]}}